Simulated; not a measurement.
{"formula": "InTa3O9", "space_group": "P2_1/m", "property": "Seebeck coefficient against doping and temperature", "of": {"carriers": "holes"}, "method": {"name": "Boltzmann equation at a constant relaxation time, on r²SCAN's bands with spin–orbit coupling", "program": "The DFT code and BoltzTraP2 26.3.1", "known_error": "In our only tests with gaps over 1 eV in r²SCAN, on three oxides and TiCoSb, whose gaps reach 2.2 eV, it fell short of all 14 measured coefficients, typically by a third. Our checks add no k-points between the lines that a note describes, so a value can occasionally be off by several times what they show, above all where many bands cross near an edge, as in a supercell."}, "notes": ["Each mass is that of one parabolic band with as many holes and the same conductivity or Seebeck coefficient.", "The values without an axis are for grains of all orientations side by side. In so low a symmetry the axes are the conductivity's principal ones, which are found anew at each doping and temperature.", "While one sign of carrier conducts, the coefficient depends on how the relaxation time changes with energy, and not on its length. The second set of values has scattering in proportion to the density of states, which in doped crystals missed measurements by more, nearly always falling short, and sometimes had the wrong sign.", "Doping only moves the Fermi level in the static crystal's bands, which is crude at 10²¹ per cm³. Phonon drag and polarons are left out, and whether the crystal can be so doped or so heated isn't calculated.", "The remaining notes are on the crystal's structure and ground state.", "In a wide-gap oxide of Ti, V, Nb, Ta, Mo or W, the gap in r²SCAN is typically 0 to 15% below the measured edge of absorption, by our tests."], "caution": "Some of these results are doubtful; see the notes after them.", "values": {"net_doping_per_cm3": [1e+18, 1e+19, 1e+20, 1e+21], "seebeck_coefficient_microvolt_per_K": {"300 K": [716, 519, 328, 161], "600 K": [810, 612, 414, 220], "900 K": [851, 653, 454, 257]}, "seebeck_coefficient_with_scattering_by_density_of_states_microvolt_per_K": {"300 K": [574, 377, 187, 54], "600 K": [715, 517, 320, 140], "900 K": [784, 585, 388, 197]}, "seebeck_coefficient_by_axis_microvolt_per_K": {"best conducting": {"300 K": [746, 548, 356, 177], "600 K": [824, 626, 427, 231], "900 K": [858, 660, 462, 263]}, "second": {"300 K": [674, 476, 287, 128], "600 K": [775, 577, 379, 187], "900 K": [821, 623, 425, 228]}, "third": {"300 K": [720, 522, 329, 153], "600 K": [828, 629, 432, 241], "900 K": [882, 683, 485, 290]}}, "conductivity_over_relaxation_time_1e18_per_ohm_m_s": {"300 K": [0.012, 0.12, 1.1, 9.4], "600 K": [0.007, 0.07, 0.7, 6.4], "900 K": [0.005, 0.05, 0.5, 4.7]}, "conductivity_over_relaxation_time_by_axis_1e18_per_ohm_m_s": {"best conducting": {"300 K": [0.019, 0.19, 1.9, 18], "600 K": [0.014, 0.14, 1.4, 13], "900 K": [0.01, 0.1, 1.0, 9.7]}, "second": {"300 K": [0.014, 0.14, 1.3, 8.6], "600 K": [0.006, 0.059, 0.58, 5.0], "900 K": [0.0036, 0.036, 0.36, 3.3]}, "third": {"300 K": [0.0023, 0.023, 0.22, 1.9], "600 K": [0.0015, 0.015, 0.14, 1.3], "900 K": [0.0012, 0.012, 0.12, 1.1]}}, "fermi_level_below_the_valence_band_top_eV": {"300 K": [-0.14, -0.08, -0.02, 0.06], "600 K": [-0.36, -0.24, -0.12, 0.0], "900 K": [-0.61, -0.43, -0.25, -0.06]}, "conductivity_mass_in_electron_masses": {"300 K": [2.4, 2.4, 2.5, 3.0], "600 K": [4.0, 4.0, 4.0, 4.4], "900 K": [5.6, 5.6, 5.6, 6.0]}, "seebeck_mass_in_electron_masses": {"300 K": [5.6, 5.7, 5.9, 6.7], "600 K": [5.8, 5.8, 5.8, 5.7], "900 K": [5.3, 5.3, 5.3, 5.2]}, "highest_power_factor_over_relaxation_time_1e10_W_per_m_K2_s": {"300 K": 24, "600 K": 31, "900 K": 31}, "doping_at_that_power_factor_per_cm3": {"300 K": 1e+21, "600 K": 1e+21, "900 K": 1e+21}, "seebeck_coefficient_at_that_power_factor_microvolt_per_K": {"300 K": 163, "600 K": 220, "900 K": 257}, "gap_of_these_bands_eV": 3.48}, "structure": {"cell": {"a": 5.126, "b": 7.393, "c": 8.279, "beta": 91.99}, "sites": [["In", "2e", 0.0268, 0.25, 0.4411], ["Ta", "2a", 0, 0, 0], ["Ta", "4f", 0.474, 0.0078, 0.6964], ["O", "2e", 0.1083, 0.25, 0.9766], ["O", "2e", 0.3244, 0.25, 0.6502], ["O", "2e", 0.3955, 0.25, 0.3177], ["O", "4f", 0.15, 0.5691, 0.7854], ["O", "4f", 0.2552, 0.5527, 0.4718], ["O", "4f", 0.3287, 0.5601, 0.1204]], "relaxed_in": "r²SCAN", "starting_structure": "a calculated one from the Materials Project"}, "ground_state": {"method": "r²SCAN", "program": "dft", "energy_above_hull_meV_per_atom": 55, "magnetic_order": "none"}, "notes_on_the_results": {"notes": ["The bands have a gap of 3.48 eV, against a gap of 3.49 eV without spin–orbit coupling.", "Within 0.3 eV of their top, the valence bands have maxima at Γ (one valley), at a point near k = (0.22, 0.42, −0.15) (4 valleys, 0.05 eV lower), at a point near k = (0.19, 0.5, −0.33) (2 valleys, shared by 2 bands, 0.15 eV lower), at a point near k = (0, 0.25, 0) (2 valleys, 0.16 eV lower) and further off at other points. Here k is in the reciprocal axes of the conventional cell. Valleys with a barrier of under 15 meV between them count as one. Where two bands cross, the interpolation can make the crossing look like a valley.", "The sums count the calculated bands' states within 1.2 eV of the band edges, with BoltzTraP2's limit on the Fermi function's argument (fd._FD_XMAX) set to 60. For the second set, our script finds the mean squared velocity at each energy in bins of 0.005 meV, on up to eight randomly shifted k-meshes.", "BoltzTraP2 interpolated the bands from 938 k-points that symmetry leaves distinct, and misses further points near the edges by about 2 meV. The crystal's lattice planes lie up to 8.3 Å apart, so each k-point near a band edge was put on a line of 12 across the zone, at right angles to those planes. As a check, the sums were repeated with lines of half as many, and with a Fourier series that is smoother from one line to the next, each time with other random shifts. That changes the given tables of Seebeck coefficients and conductivities by 4% or less, with a coefficient's size taken as at least 86 μV/K and at most 500.", "The highest power factor is sought among the dopings of 10¹⁷ to 10²¹ per cm³ that give the coefficient the carriers' own sign, and leave the Fermi level within 0.5 eV of the gap. At 600 and 900 K it is still rising at one of those limits.", "The remaining notes are on the crystal's structure and ground state.", "Learned potentials relaxed some other structures of this formula and put them higher, and DFT didn't calculate them, so one may still be lower."]}, "run_times": {"this_property": ["r²SCAN+SOC single point with band energies, 4 runs (26 atoms, 36 k-points): from 37 s (bands at 48 k-points) to 70 s (bands at 110 k-points) on 16 vCPUs (AMD EPYC), summing to 3.6 min.", "r²SCAN+SOC single point with band energies, 4 runs (26 atoms, 36 k-points): from 3.2 min (bands at 162 k-points) to 8.1 min (bands at 161 k-points) on 16 vCPUs (Intel Xeon), summing to 21 min.", "BoltzTraP2, band interpolation and Boltzmann transport, 3 runs (26 atoms, 23 bands): from 41 s to 43 s (both of those: 938 irreducible k-points) on 4 vCPUs (AMD EPYC), summing to 2.1 min.", "BoltzTraP2, band interpolation and search for valleys (26 atoms, 23 bands, 297 irreducible k-points): 3 s on 4 vCPUs (AMD EPYC).", "Together these used 6.7 vCPU-hours."]}}